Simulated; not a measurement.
{"formula": "KLiIrBr6", "space_group": "P-31c", "property": "relaxed structure and formation energy", "method": {"name": "r²SCAN+rVV10", "program": "Our DFT code, and our DFT code for spin–orbit coupling, in r²SCAN's locally collinear form"}, "notes": ["A learned potential took the relaxation's first steps, and DFT finished it. No distortion of lower symmetry was looked for, except any that an order of spins or orbitals brings, so the crystal may be unstable against one.", "The values with spin–orbit coupling rest on a further run, with no atom moved and the spins started along c. All the others leave it out. In our tests on six compounds, our DFT code and VASP differed by 0.01 eV per atom on average in the coupling's effect on the formation energy.", "The hull is built from a list of measured and predicted phases of these elements, in the same method. Most of those were relaxed by a learned potential and then loosely by DFT, which in a few left the potential's cell as it was.", "In our tests the cohesive energies of 22 transition metals missed by 0.4 eV per atom on average, and a compound carries its elements' errors in proportion.", "The formation energy is relative to bcc K, bcc Li, fcc Ir and solid Br₂.", "Our list of phases has no other structure of this formula, so none was compared.", "Its two gaps alone don't show whether spin–orbit coupling has inverted the bands.", "Without a U, r²SCAN+rVV10 can turn an insulating oxide or halide with moments into a metal.", "The magnetic orders were compared without spin–orbit coupling, which is strong on Ir, and can change which is lowest.", "r²SCAN+rVV10 can give a metal moments that are too large, or that the real one lacks, and can choose the wrong order."], "caution": "Some of these results are doubtful; see the notes after them.", "values": {"formation_energy_eV_per_atom": -0.944, "energy_above_hull_meV_per_atom": 73, "cohesive_energy_eV_per_atom": 3.06, "band_gap_eV": 0.0, "states_at_fermi_level_per_eV_per_atom": 0.37, "unenhanced_sommerfeld_coefficient_mJ_per_K2_per_mol_of_atoms": 0.86, "density_g_per_cm3": 4.41, "volume_Å3_per_atom": 30.05, "magnetic_order": "ferromagnetic", "kind_of_order_is_decided_in_this_method": false, "net_moment_μB_per_formula_unit": 1.0, "formation_energy_with_spin_orbit_eV_per_atom": -0.964, "band_gap_with_spin_orbit_eV": 0.21, "dimensions_of_bonding": 3, "is_polar": false, "nearest_neighbours_Å": {"Ir–Br": 2.48, "Li–Br": 2.66, "K–Br": 3.2}, "neighbours": {"K": "6 Br at 3.20 Å [KBr₆ octahedron, angles 83 to 97°]", "Li": "6 Br at 2.66 Å [LiBr₆ octahedron, angles 79 to 95°]", "Ir": "6 Br at 2.48 Å [IrBr₆ octahedron, angles 86 to 95°]", "Br": "1 Ir at 2.48 Å, 1 Li at 2.66 Å and 1 K at 3.20 Å"}, "shortest_distances_of_other_pairs_Å": {"Li–Ir": 3.86}, "lowest_mixture_of_other_formulas": [{"formula": "K2IrBr6", "space_group": "P4/mnc", "share_of_atoms": 0.333, "formation_energy_eV_per_atom": -1.089, "structure_is_by_analogy": true}, {"formula": "IrBr3", "space_group": "C2/m", "share_of_atoms": 0.296, "formation_energy_eV_per_atom": -0.386, "structure_is_from": "the Materials Project"}, {"formula": "LiBr", "space_group": "Fm-3m", "share_of_atoms": 0.222, "formation_energy_eV_per_atom": -1.736, "structure_is_from": "the Materials Project"}, {"formula": "KBr3", "space_group": "Pnma", "share_of_atoms": 0.148, "formation_energy_eV_per_atom": -1.036, "structure_is_by_analogy": true}], "energy_above_that_mixture_meV_per_atom": 73}, "structure": {"cell": {"a": 6.684, "c": 13.982}, "sites": [["K", "2b", 0, 0, 0], ["Li", "2c", "1/3", "2/3", 0.25], ["Ir", "2d", "2/3", "1/3", 0.25], ["Br", "12i", 0.0209, 0.378, 0.6466]], "relaxed_in": "r²SCAN+rVV10", "before_relaxation": {"source": "a calculated one from the Alexandria database", "space_group": "P-31c", "cell": {"a": 6.836, "c": 14.558}, "sites": [["K", "2b", 0, 0, 0], ["Li", "2c", "1/3", "2/3", 0.25], ["Ir", "2d", "2/3", "1/3", 0.25], ["Br", "12i", 0.0244, 0.3795, 0.6509]]}}, "notes_on_the_results": {"notes": ["The states at the Fermi level are averaged over about 0.1 eV. Its bands overlap so little that this average may be what gives it most of them, so they and the Sommerfeld coefficient are only rough.", "Through its 6 Br, Li shares edges with 3 Ir. Through its 6 Br, Ir shares edges with 3 Li. That count leaves out K.", "The magnetic order is undecided, since the lowest states are too close to rank with confidence.", "A distortion to a lower symmetry strains the crystal by up to 1.2% and shifts atoms by up to 0.06 Å, which is averaged out in the structure that is given. Before that averaging, Ir has 6 Br (4 at 2.47 and 2 at 2.49 Å).", "Any gap is under 0.05 eV, as the valence and conduction bands touch or nearly do. They are at most 0.03 eV apart.", "Spin–orbit coupling takes its largest spin moment from 0.51 to 0.16 μB.", "The run with the coupling has a gap of 0.21 eV, and the ground state has none without it, where one under 0.05 eV counts as none. The spins' common axis was held where it started, and another may be lower in energy.", "With spin–orbit coupling, Ir's spin density can point many ways within each atom, and r²SCAN has no unique form for that. The run with it takes the locally collinear form, which follows the spin's direction at each point. The gap and Ir's spin can depend strongly on that choice, and on the code. The projected form, which is our DFT code's default and takes only the spin along one axis, tends to give narrower gaps, and the multicollinear form wider ones. None is known to be the most accurate. We haven't tested this form's energies or densities of states against another code."], "on_the_method": {"known_error": "On compounds with a large volume per atom in our tests, it missed measured formation enthalpies by 0.06 eV per atom and volumes by 1.7% on average. Its competing phases and elements may have used any of our builds. Put on one zero, their energies agreed within 0.13 meV per atom in nine of ten, but about one magnetic run in fifty ended in another state."}}, "run_times": {"relaxation_and_ground_state": ["The learned potential PET-MAD, first guess at the structure, which DFT may not use (18 atoms): 16 s on 4 vCPUs (AMD EPYC).", "Our DFT code, r²SCAN+rVV10 single point, 2 runs (18 atoms): 23 s (75 k-points, light settings) and 24 s (32 k-points, spin-polarised) on 4 vCPUs (Intel Xeon).", "Our DFT code, r²SCAN+rVV10 single point, 27 runs (spin-polarised): from 7 s (18 atoms, 75 k-points, light settings) to 3.0 min (36 atoms, 96 k-points) on 16 vCPUs, summing to 21 min.", "Our DFT code, r²SCAN+rVV10 relaxation, 7 runs (spin-polarised): from 16 s (18 atoms, 75 k-points, 2 steps) to 3.1 min (36 atoms, 40 k-points, 5 steps) on 16 vCPUs, summing to 8.3 min.", "Our DFT code, r²SCAN+rVV10 single point with band energies, 3 runs (18 atoms, 180 k-points, spin-polarised): from 46 s (bands at 17 k-points) to 51 s (bands at 35 k-points) on 16 vCPUs, summing to 2.4 min.", "Our DFT code, r²SCAN+rVV10 single point (18 atoms, 42 k-points, with the density of states on a finer mesh, spin-polarised): 54 s on 16 vCPUs (Intel Xeon).", "Our DFT code, r²SCAN+rVV10+SOC single point (18 atoms, 42 k-points, with the density of states on a finer mesh): 4.2 min on 16 vCPUs (Intel Xeon).", "Our DFT code, r²SCAN+rVV10+SOC single point with band energies (18 atoms, 42 k-points, bands at 17 k-points, with a search for the band edges over many further k-points): 3.6 min on 16 vCPUs (Intel Xeon).", "Together these used 11 vCPU-hours."]}}